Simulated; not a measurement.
{"formula": "Hf6Ru5Ir", "space_group": "Immm", "property": "optical response and colour of a metal", "method": {"name": "r²SCAN", "program": "dft", "known_error": "In our tests on 21 metals, its reflectance near 633 nm missed the measured one by 4 percentage points in the median, but by 19 to 28 in copper, TiN and AuAl₂, and in an earlier test by 38 in VN."}, "notes": ["The spectrum is that of independent particles, without local fields or spin–orbit coupling. The free electrons' damping isn't calculated, but taken as 0.1 eV. The transitions between bands are smeared by 0.1 eV, and their lifetimes, which would smooth peaks and dips, are left out.", "A reflectance is a flat surface's at normal incidence, and the colour is that of its mirror reflection in daylight. They and ε are means over polarisations. The film is free-standing and has that mean ε, and the sunlight is AM1.5G. The sphere is far smaller than the wavelength, and a value for a range is a mean over photon energy. The dip is the lowest clear local minimum from 390 to 750 nm, and its place is only rough.", "The lowest plasmon is taken as the first energy at which ε₁ rises through zero with an ε₂ under 2, or under 5 if that zero is sharp. The strongest peak of energy loss can lie far higher. Over 8 eV ε₁ often grazes zero, so the plasmon can be many eV wide, and another zero could have counted. Its energy hasn't been tested against measurement."], "values": {"unscreened_plasma_energy_of_free_electrons_eV": 4.06, "least_unscreened_plasma_energy_over_polarisations_eV": 3.87, "polarisation_of_plasmon_and_onset": "along b", "lowest_plasmon_eV": 15.61, "interband_onset_eV": null, "reflectance_percent": {"450 nm": 44, "550 nm": 47, "633 nm": 51, "650 nm": 52}, "permittivity_at_633_nm": {"ε1": 4.5, "ε2": 21}, "dip_in_reflectance": {"wavelength_nm": 450, "reflectance_percent": 44}, "interband_ε2": {"0.5 eV": 47, "0.75 eV": 35, "1 eV": 25, "1.25 eV": 21, "1.5 eV": 19, "2 eV": 20, "3 eV": 16, "5 eV": 13}, "colour_CIELAB": {"L*": 74, "a*": 2, "b*": 4, "C*": 4}, "sunlight_absorbed_by_an_opaque_piece_percent": 47, "daylight_through_a_10_nm_film_percent": 25, "width_of_hyperbolic_range_eV": 0.0, "absorption_of_a_small_sphere_in_water_um2_per_um3": {"400 to 700 nm": 11, "700 to 1350 nm": 5.7}, "mean_interband_ε2_from_800_to_2500_nm": 28}, "structure": {"cell": {"a": 4.565, "b": 6.492, "c": 13.695}, "sites": [["Hf", "4g", 0, 0.2475, 0], ["Hf", "8l", 0, 0.2512, 0.3326], ["Ru", "2b", 0, 0.5, 0.5], ["Ru", "4i", 0, 0, 0.1668], ["Ru", "4j", 0.5, 0, 0.3339], ["Ir", "2c", 0.5, 0.5, 0]], "relaxed_in": "r²SCAN", "starting_structure": "a calculated one from the Alexandria database"}, "ground_state": {"method": "r²SCAN", "program": "dft", "energy_above_hull_meV_per_atom": 16, "magnetic_order": "none"}, "notes_on_the_results": {"notes": ["The free electrons' plasma energy is 4.06 eV (3.9 along a, 4.4 along b and 3.9 along c). The plasmon is given for light polarised along b, where the crystal conducts best. That polarisation's ε₁ first rises through zero at 1.27 eV, but with an ε₂ of 20 that is too damped to count as a plasmon. The lowest zero that is sharp, or has little loss, is the plasmon at 15.61 eV.", "Up to 8 eV, the mean ε₂ of the transitions between bands has local peaks of 21 at 4.1 eV and 14 at 6.7 eV. For light polarised along b, the ε₂ of the transitions between bands is already over 1 at 0.3 eV, the lowest energy that is looked at, so no onset is given. A clear window, in which it stays under 1 just above the plasmon, is looked for only where the plasmon lies under 5 eV.", "At 633 nm, depending on the polarisation, it reflects 52% along a, 49% along b and 52% along c, a contrast of 3 points.", "The absorption of a small sphere of it in water has no strong, clear peak between 0.5 and 5 eV, but rises to 39 μm² per μm³ by 5 eV. The sphere's plasmon needs ε₁ near −3.5 and a small ε₂.", "From 1.12 eV to 1.27 eV, ε₁ is negative for one polarisation and positive for another, and that is the widest of several such stretches. But to count as hyperbolic it has to be larger in size than ε₂ in both, and no such range is 0.05 eV wide. Within that stretch it comes nearest at 1.20 eV, where ε is 1.9 + 23i along a, −1.9 + 21i along b and 1.9 + 23i along c."]}, "run_times": {"this_property": ["r²SCAN single point with independent-particle optics (12 atoms, 320 k-points, 160-point k-mesh for the optics, 250 bands, k·p interpolation between the k-points): 5.6 min on 4 vCPUs (AMD EPYC)."]}}